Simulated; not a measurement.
{"formula": "YbTe", "space_group": "Fm-3m", "property": "the optical frequencies, with the atoms that move in each", "method": {"name": "lattice dynamics at Γ, starting from the crystal as relaxed in RPBE", "program": "our DFT code", "run_in": "RPBE", "as_run": ["Our DFT code calculated the vibrations at Γ by perturbation theory in RPBE, for the relaxed crystal."], "in_general": "The harmonic frequencies at the zone centre of the primitive cell are calculated in the ground state's own method and magnetic order, for a metal or an insulator. They leave out the longitudinal shift, anharmonicity and the rest of the zone, so they can't show that a crystal is stable. Against 15 or more crystals' measurements, r²SCAN's and HSE06's highest frequency was typically 2 or 3% off, more if soft. Our DFT code gives the force constants, or VASP the forces on displaced atoms, from which our own scripts take them. The scripts impose the crystal's symmetry and the acoustic sum rule, and find the modes."}, "notes": ["Our DFT code calculated the vibrations at Γ by perturbation theory in RPBE, for the relaxed crystal."], "values": {"lowest_optical_vibration_at_Γ_in_cm⁻¹": 100, "highest_vibration_at_Γ_without_the_longitudinal_shift_in_cm⁻¹": 100}, "structure": {"cell": {"a": 6.414}, "sites": [["Yb", "4a", 0, 0, 0], ["Te", "4b", 0.5, 0.5, 0.5]], "relaxed_in": "RPBE", "starting_structure": "a measured one from the Crystallography Open Database"}, "notes_on_the_results": {"notes": ["Optical vibrations at Γ in cm⁻¹: 100 (×3). Its kinetic energy is 58% Te and 42% Yb.", "Each element's frequency in cm⁻¹, if one of its atoms moved in every primitive cell, all in step, with the other atoms held, as a root mean square over sites and directions: Yb 65 and Te 76. The root mean square of all the frequencies at Γ, with the three acoustic ones as zero, is 71 cm⁻¹."]}, "run_times": {"this_calculation": ["Our DFT code, RPBE DFPT Γ-point phonons with their ground state (2 atoms, 15×15×15 k-mesh): 38 s on 4 vCPUs (Intel Xeon)."]}}